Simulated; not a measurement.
{"material": "C49-TiSi₂ on InAlP₂(001)", "family": "semiconductors under one contact", "design": {"semiconductor": "InAlP2", "face": "(001)", "contact": "C49-TiSi2"}, "name": "C49-TiSi₂ on InAlP₂(001)", "semiconductor": "InAlP2", "semiconductor_face": "(001)", "contact": "C49-TiSi2", "contact_structure": "C49", "contact_space_group": "Cmcm", "spin": "none, so any magnetic order is left out", "terminating_element": null, "segregated_element": null, "method": "Periodic cells of alternating semiconductor and contact, each with two interfaces and its own orientation of the contact, which takes the strain. The learned potential PET-MAD chose each cell's endings and arrangement. Our DFT code then relaxed all but the semiconductor's middle in r²SCAN (PAW, 480 eV). A barrier joins r²SCAN's Fermi level to the bulk's HSE06 band edges through the electrostatic potential in that middle, with spin–orbit coupling in the valence edge. It and the interface energy are means of the cell's two interfaces. The interface energy is against the bulk semiconductor and the strained contact, whose strain energy is the learned potential's, at the chemical potentials given, which are in the middle of any range that is left free, and against the pure element for any added atoms. That with no reservoir has each cell at the potentials that favour it least, of those that the two crystals allow with the difference between the two mixed elements held as given. A relaxation has settled once its forces are under 0.12 eV/Å and the next step promises under 0.03 eV, or once they are under 0.35 eV/Å and two steps have gained under 0.03 eV.", "check_against_measurements": {"summary": "The calculated electron barriers were compared with 84 published values, for cleanly laid metals and a few silicides on 16 semiconductors, and their difference between two semiconductors under one contact was 0.42 eV off (root mean square), or 0.38 eV without two partly finished cases. Diamond, SiC, GaN and ZnO were then set aside, as their barriers had been 0.6 to 1.2 eV off in separate checks of changing the contact, and on the other eleven it was 0.30 eV off, against 0.58 eV for predicting none, with barriers that were 0.16 eV too low on average, and nearly 0.4 eV on ZnS, ZnTe and CdTe. The difference between two contacts on one III–V crystal was worse than predicting none, and so was that between two nitrides or other such compounds on Si or Ge. On Ge, counting a later comparison, six of the seven contacts that were calculated under 0.35 eV measure 0.49 to 0.60. The ordered alloys, InAs, GaSb, AlSb, AlP, BP, BAs, BeTe, CdSe, the polar faces of CdS, compound contacts on any of these but Si and Ge, hole barriers, interface energies and the effect of changing the face are unchecked.", "properties": {"electron barrier": {"bar": "missed, with an error in a change of 0.42 eV, against a bar of 0.40 and 1.50 for predicting no change, once two partly finished cases are counted", "least_change_taken_as_resolved": "0.45 eV"}}, "failed": {"a barrier's change between two contacts on one III–V crystal": "an error in a change of 0.22 eV, against a bar of 0.40 and 0.17 for predicting no change", "a barrier's change between two nitrides or other such compounds on Si or Ge": "an error in a change of 0.36 eV, against a bar of 0.40 and 0.26 for predicting no change"}}, "notes": ["with one cell, the barrier is that of the arrangement found, and another search could give a different one", "every interface is clean and at 0 K; the search lets the outer 3 to 4 Å of each crystal mix, which for a reactive metal can take up most or all of the contact, as that may be only 11 Å thick", "the search is short and can miss the lowest arrangement, and the barriers have no image lowering or band bending", "the k-mesh is shifted to leave out the zone's centre, so states at a band's very edge aren't sampled; a negative barrier means that the Fermi level lies in the band, and its size is rough", "VASP supplied the band edges' small steps from the k-mesh to the true extrema, and the spin–orbit shift", "the two mixed elements' chemical potentials differ as the energies of formation of InP and AlP do, or as nearly as the contact allows", "InAlP₂ is an ordered crystal, which stands for the alloy with equal parts"], "caution": "Some of these results are doubtful; see the notes after them.", "electron_barrier_eV": 1.27, "hole_barrier_eV": 0.96, "hse06_band_gap_eV": 2.23, "interface_energy_J_per_m2": 0.31, "interface_energy_with_no_reservoir_J_per_m2": 1.09, "values_are": "means over the cells", "cells_without_a_result": 0, "barrier_standard_error_eV": 0.14, "barrier_standard_error_is": "from the 0.14 eV by which such a contact's cells usually scatter", "chemical_potentials_against_the_elements_eV": {"In": -0.36, "Al": -1.1, "P": -0.36, "Ti": -0.83, "Si": -0.41}, "cells": [{"contact_face": "(010)", "contact_strains_percent": [1.7, 0.7], "area_angstrom2": 64.4, "formula": "Al16In16P38Si50Ti30", "electron_barrier_eV": 1.27, "hole_barrier_eV": 0.96, "interface_energy_J_per_m2": 0.31, "k_mesh": [4, 4, 1], "largest_force_eV_per_angstrom": 0.076, "relaxation_settled": true, "thickest_mixed_layer_angstrom": 0.0, "contact_atoms": 80, "contact_atoms_over_3.6_angstrom_from_the_semiconductors": 50, "structure_from_the_learned_potential": {"lattice_angstrom": [[8.024, 0.0, 0.0], [0.0, 8.024, 0.0], [-0.793, -2.428, 43.002]], "species": ["Si", "Si", "Si", "Si", "Si", "Si", "Si", "Si", "Si", "Si", "Ti", "Ti", "Ti", "Ti", "Ti", "P", "P", "P", "P", "P", "In", "In", "In", "In", "P", "P", "P", "P", "Al", "Al", "Al", "Al", "P", "P", "P", "P", "In", "In", "In", "In", "P", "P", "P", "P", "Al", "Al", "Al", "Al", "P", "P", "P", "P", "In", "In", "In", "In", "P", "P", "P", "P", "Al", "Al", "Al", "Al", "P", "P", "P", "P", "In", "In", "In", "In", "P", "P", "P", "P", "Al", "Al", "Al", "Al", "P", "P", "P", "P", "P", "Ti", "Ti", "Ti", "Ti", "Ti", "Si", "Si", "Si", "Si", "Si", "Si", "Si", "Si", "Si", "Si", "Ti", "Ti", "Ti", "Ti", "Ti", "Si", "Si", "Si", "Si", "Si", "Si", "Si", "Si", "Si", "Si", "Ti", "Ti", "Ti", "Ti", "Ti", "Si", "Si", "Si", "Si", "Si", "Si", "Si", "Si", "Si", "Si", "Ti", "Ti", "Ti", "Ti", "Ti", "Si", "Si", "Si", "Si", "Si", "Si", "Si", "Si", "Si", "Si", "Ti", "Ti", "Ti", "Ti", "Ti"], "cartesian_positions_angstrom": [[1.996, 8.028, -14.776], [6.008, 4.019, -14.769], [7.606, 0.798, -14.768], [4.409, 7.238, -14.767], [1.202, 5.618, -14.76], [2.791, 2.418, -14.758], [3.6, 4.818, -14.752], [0.392, 3.216, -14.752], [6.818, 6.424, -14.744], [5.198, 1.609, -14.744], [1.173, 1.56, -12.777], [2.82, 6.467, -12.777], [7.612, 4.831, -12.758], [4.413, 3.2, -12.757], [6.012, 8.024, -12.714], [6.783, 2.44, -12.004], [5.242, 5.59, -12.002], [0.495, 7.217, -11.982], [3.499, 0.808, -11.971], [2.004, 4.014, -11.755], [1.874, 5.986, -9.922], [2.144, 2.051, -9.918], [5.913, 6.583, -9.753], [6.119, 1.459, -9.753], [7.947, 5.96, -8.304], [3.886, 6.087, -8.29], [0.127, 1.947, -8.293], [4.093, 2.078, -8.298], [8.02, 3.964, -7.011], [4.021, 4.074, -7.006], [0.044, 7.979, -6.99], [3.974, 0.055, -6.988], [6.021, 0.0, -5.717], [6.022, 4.012, -5.701], [2.008, 0.0, -5.659], [2.008, 4.012, -5.704], [6.018, 6.018, -4.14], [6.018, 2.006, -4.14], [2.006, 6.018, -4.14], [2.006, 2.006, -4.14], [0.0, 6.018, -2.588], [0.0, 2.006, -2.588], [4.012, 6.018, -2.588], [4.012, 2.006, -2.588], [0.0, 0.0, -1.294], [8.024, 4.012, -1.294], [4.012, 8.024, -1.294], [4.012, 4.012, -1.294], [6.018, 0.0, 0.0], [6.018, 4.012, 0.0], [2.006, 0.0, 0.0], [2.006, 4.012, 0.0], [6.018, 6.018, 1.552], [6.018, 2.006, 1.552], [2.006, 6.018, 1.552], [2.006, 2.006, 1.552], [0.0, 6.018, 3.104], [0.0, 2.006, 3.104], [4.012, 6.018, 3.104], [4.012, 2.006, 3.104], [0.0, 0.0, 4.398], [8.024, 4.012, 4.398], [4.012, 8.024, 4.398], [4.012, 4.012, 4.398], [6.018, -0.007, 5.715], [6.018, 4.006, 5.644], [2.006, -0.006, 5.69], [2.006, 4.004, 5.723], [5.901, 5.962, 7.236], [6.129, 2.05, 7.235], [1.842, 6.033, 7.281], [2.164, 1.978, 7.285], [3.88, 6.29, 8.778], [0.125, 1.71, 8.777], [7.849, 5.721, 8.857], [4.186, 2.282, 8.86], [4.641, 0.222, 10.023], [7.396, 7.777, 10.024], [0.12, 3.626, 10.142], [3.889, 4.375, 10.146], [2.002, 3.996, 11.647], [6.842, 2.542, 11.938], [5.194, 5.451, 11.938], [3.585, 0.734, 12.053], [0.422, 7.258, 12.057], [6.015, 8.012, 12.688], [2.807, 6.409, 12.774], [1.197, 1.586, 12.775], [7.573, 4.845, 12.811], [4.457, 3.146, 12.811], [3.603, 4.789, 14.758], [0.404, 3.208, 14.76], [6.803, 6.413, 14.771], [5.227, 1.584, 14.772], [7.619, 0.799, 14.769], [4.408, 7.195, 14.769], [2.002, 8.011, 14.777], [1.203, 5.598, 14.786], [2.802, 2.396, 14.787], [6.014, 3.997, 14.807], [2.003, 3.995, 16.768], [5.204, 5.604, 16.764], [3.617, 0.779, 16.746], [0.39, 7.211, 16.746], [6.826, 2.386, 16.764], [4.413, 3.19, 17.349], [7.616, 4.8, 17.349], [6.015, 8.007, 17.361], [2.8, 6.403, 17.346], [1.205, 1.588, 17.348], [3.608, 4.798, 18.925], [6.818, 6.401, 18.933], [5.214, 1.589, 18.933], [2.004, 8.007, 18.927], [0.4, 3.193, 18.925], [6.016, 3.996, 19.53], [1.201, 5.602, 19.529], [7.622, 0.786, 19.531], [4.41, 7.206, 19.531], [2.808, 2.389, 19.528], [5.214, 5.602, 21.497], [0.399, 7.207, 21.498], [6.818, 2.393, 21.497], [3.608, 0.788, 21.498], [2.004, 3.998, 21.496], [4.411, 3.194, 21.524], [7.62, 4.798, 21.524], [6.015, 8.008, 21.524], [2.806, 6.403, 21.524], [1.201, 1.589, 21.524], [3.609, 4.796, 23.49], [6.818, 6.401, 23.491], [5.214, 1.587, 23.492], [2.004, 8.006, 23.491], [0.4, 3.191, 23.49], [6.016, 3.993, 24.098], [1.202, 5.599, 24.097], [7.62, 0.784, 24.1], [4.41, 7.204, 24.098], [2.807, 2.39, 24.1], [5.214, 5.598, 25.672], [0.399, 7.2, 25.675], [6.818, 2.387, 25.677], [3.611, 0.785, 25.677], [2.006, 3.996, 25.675], [7.62, 4.792, 26.259], [2.809, 6.407, 26.259], [1.203, 1.587, 26.254], [6.015, 8.003, 26.269], [4.413, 3.195, 26.27]]}, "structure_relaxed_in_r2scan": {"lattice_angstrom": [[8.024, 0.0, 0.0], [0.0, 8.024, 0.0], [-0.798, -2.427, 42.984]], "species": ["Si", "Si", "Si", "Si", "Si", "Si", "Si", "Si", "Si", "Si", "Ti", "Ti", "Ti", "Ti", "Ti", "P", "P", "P", "P", "P", "In", "In", "In", "In", "P", "P", "P", "P", "Al", "Al", "Al", "Al", "P", "P", "P", "P", "In", "In", "In", "In", "P", "P", "P", "P", "Al", "Al", "Al", "Al", "P", "P", "P", "P", "In", "In", "In", "In", "P", "P", "P", "P", "Al", "Al", "Al", "Al", "P", "P", "P", "P", "In", "In", "In", "In", "P", "P", "P", "P", "Al", "Al", "Al", "Al", "P", "P", "P", "P", "P", "Ti", "Ti", "Ti", "Ti", "Ti", "Si", "Si", "Si", "Si", "Si", "Si", "Si", "Si", "Si", "Si", "Ti", "Ti", "Ti", "Ti", "Ti", "Si", "Si", "Si", "Si", "Si", "Si", "Si", "Si", "Si", "Si", "Ti", "Ti", "Ti", "Ti", "Ti", "Si", "Si", "Si", "Si", "Si", "Si", "Si", "Si", "Si", "Si", "Ti", "Ti", "Ti", "Ti", "Ti", "Si", "Si", "Si", "Si", "Si", "Si", "Si", "Si", "Si", "Si", "Ti", "Ti", "Ti", "Ti", "Ti"], "cartesian_positions_angstrom": [[1.998, 8.028, -14.771], [6.011, 4.015, -14.768], [7.606, 0.798, -14.751], [4.416, 7.233, -14.75], [1.204, 5.612, -14.758], [2.793, 2.418, -14.758], [3.603, 4.813, -14.753], [0.395, 3.217, -14.754], [6.817, 6.417, -14.741], [5.204, 1.614, -14.741], [1.181, 1.562, -12.805], [2.818, 6.47, -12.805], [7.602, 4.808, -12.784], [4.42, 3.222, -12.783], [6.012, 8.027, -12.708], [6.754, 2.428, -12.012], [5.271, 5.602, -12.011], [0.534, 7.186, -11.977], [3.467, 0.843, -11.975], [2.002, 4.014, -11.747], [1.814, 5.959, -9.902], [2.196, 2.07, -9.901], [5.901, 6.568, -9.76], [6.132, 1.46, -9.76], [7.912, 5.953, -8.283], [3.86, 6.097, -8.315], [0.151, 1.931, -8.316], [4.122, 2.074, -8.283], [8.018, 3.946, -7.009], [4.018, 4.081, -7.01], [0.044, 7.976, -6.988], [3.968, 0.052, -6.988], [6.017, 0.001, -5.721], [6.017, 4.012, -5.698], [2.006, 0.0, -5.656], [2.006, 4.012, -5.703], [6.018, 6.018, -4.14], [6.018, 2.006, -4.14], [2.006, 6.018, -4.14], [2.006, 2.006, -4.14], [0.0, 6.018, -2.588], [0.0, 2.006, -2.588], [4.012, 6.018, -2.588], [4.012, 2.006, -2.588], [0.0, 0.0, -1.294], [8.024, 4.012, -1.294], [4.012, 8.024, -1.294], [4.012, 4.012, -1.294], [6.018, 0.0, 0.0], [6.018, 4.012, 0.0], [2.006, 0.0, 0.0], [2.006, 4.012, 0.0], [6.018, 6.018, 1.552], [6.018, 2.006, 1.552], [2.006, 6.018, 1.552], [2.006, 2.006, 1.552], [0.0, 6.018, 3.104], [0.0, 2.006, 3.104], [4.012, 6.018, 3.104], [4.012, 2.006, 3.104], [0.0, 0.0, 4.398], [8.024, 4.012, 4.398], [4.012, 8.024, 4.398], [4.012, 4.012, 4.398], [6.017, -0.004, 5.73], [6.018, 4.008, 5.645], [2.006, -0.004, 5.698], [2.006, 4.008, 5.733], [5.908, 5.954, 7.232], [6.125, 2.061, 7.232], [1.843, 6.035, 7.278], [2.165, 1.98, 7.279], [3.888, 6.294, 8.762], [0.12, 1.714, 8.762], [7.855, 5.705, 8.855], [4.177, 2.304, 8.855], [4.625, 0.233, 10.014], [7.407, 7.774, 10.016], [0.126, 3.609, 10.142], [3.88, 4.398, 10.142], [2.003, 4.0, 11.654], [6.879, 2.554, 11.978], [5.153, 5.442, 11.978], [3.605, 0.716, 12.06], [0.403, 7.281, 12.06], [6.014, 8.01, 12.756], [2.792, 6.428, 12.808], [1.213, 1.567, 12.809], [7.549, 4.851, 12.848], [4.481, 3.144, 12.849], [3.603, 4.786, 14.772], [0.403, 3.209, 14.772], [6.804, 6.418, 14.792], [5.225, 1.576, 14.792], [7.628, 0.797, 14.783], [4.402, 7.197, 14.783], [2.003, 8.009, 14.797], [1.207, 5.603, 14.794], [2.799, 2.391, 14.794], [6.015, 3.997, 14.821], [2.002, 3.997, 16.802], [5.209, 5.607, 16.797], [3.611, 0.784, 16.794], [0.395, 7.21, 16.794], [6.82, 2.387, 16.797], [4.411, 3.194, 17.356], [7.618, 4.799, 17.356], [6.015, 8.008, 17.363], [2.804, 6.404, 17.354], [1.202, 1.589, 17.354], [3.607, 4.801, 18.938], [6.818, 6.403, 18.944], [5.211, 1.59, 18.944], [2.003, 8.008, 18.939], [0.398, 3.192, 18.938], [6.015, 3.996, 19.525], [1.201, 5.601, 19.526], [7.619, 0.788, 19.528], [4.411, 7.205, 19.527], [2.804, 2.392, 19.527], [5.212, 5.6, 21.502], [0.397, 7.205, 21.504], [6.818, 2.392, 21.504], [3.608, 0.787, 21.503], [2.004, 3.996, 21.505], [4.41, 3.193, 21.513], [7.62, 4.798, 21.513], [6.014, 8.008, 21.515], [2.805, 6.404, 21.514], [1.201, 1.589, 21.514], [3.607, 4.799, 23.488], [6.818, 6.402, 23.488], [5.212, 1.589, 23.491], [2.005, 8.007, 23.491], [0.396, 3.194, 23.491], [6.014, 3.994, 24.076], [1.201, 5.6, 24.079], [7.618, 0.784, 24.082], [4.411, 7.207, 24.076], [2.806, 2.393, 24.082], [5.212, 5.6, 25.656], [0.401, 7.204, 25.667], [6.815, 2.39, 25.666], [3.61, 0.786, 25.666], [2.0, 3.996, 25.667], [7.611, 4.8, 26.219], [2.814, 6.401, 26.22], [1.201, 1.588, 26.209], [6.015, 8.001, 26.22], [4.41, 3.199, 26.22]]}}], "notes_on_the_results": {"notes": ["in cell 1 the two interfaces together are rich in the semiconductor's anions, as the search could choose among a face's endings and add atoms; a real contact with fewer to draw on could have another barrier", "the search could add or remove atoms at the chemical potentials given, as if from a reservoir, and the interface energy includes what that gained; had the two crystals been their only source, with pure elements left over or the alloy's proportions shifted, the same cells would give 1.09 J/m², or less if those elements reacted in turn", "along (001) this ordered alloy is a stack of pure planes, and the search tried only three of each face's four endings, so which parent compound's layer meets the contact, and a surplus of up to a plane, may come from that limit or from only a slight preference"]}, "run_times": ["structure search with the learned potential PET-MAD (150 atoms): 838 s on 16 vCPUs (AMD EPYC).", "r²SCAN relaxation in our DFT code (150 atoms): 116 s on 16 vCPUs (AMD EPYC).", "r²SCAN single point in our DFT code (150 atoms): 768 s on 16 vCPUs (AMD EPYC)."]}